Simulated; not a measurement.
{"formula": "ThIrAl", "space_group": "P-62m", "property": "surface energy and work function", "of": {"face": "(1 1 -2 0)", "terminations": ["Al, with 2 Th at 0.12 Å beneath it as cut", "2 Al, with 3 Ir at 0.81 Å beneath it as cut"]}, "method": {"name": "r²SCAN on a slab", "program": "dft", "known_error": "In our r²SCAN tests, work functions were 0.2 eV too low on average and up to 0.7 (37 faces of 16 crystals), and five elements' mean surface energies within 21% of measurement; compounds' are untested."}, "notes": ["The surface stress is rough: in our test on one face of a metal, it went from 0.8 to 1.9 N/m with the mesh and the thickness.", "The cut breaks 19.3 Th–Al (3.28 to 3.34 Å), 9.7 Th–Ir (2.99 to 3.02 Å), 7.7 Ir–Al (2.86 Å) and 7.7 Th–Th (3.73 Å) bonds per nm², for the two new faces together.", "The slab's two sides differ, so its energy and stress are their means, and any pair of numbers is in the order of the terminations.", "The slab is bare and stoichiometric. A learned potential (PET-OMat) chose its cut and starting positions, from which r²SCAN relaxed it, with its middle held. A reconstruction may have been missed, and no other thickness was tried.", "The values leave out spin–orbit coupling."], "caution": "The crystal's structure or ground state is in some doubt; see the notes after the results.", "values": {"mean_surface_energy_J_per_m2": 1.48, "work_function_eV": [2.82, 4.13], "mean_tensile_surface_stress_averaged_over_directions_N_per_m": 1.7, "outer_atoms_move_out_from_slab_middle_A": [{"Al": -0.09}, {"Al": -0.14}]}, "structure": {"cell": {"a": 7.183, "c": 4.159}, "sites": [["Th", "3f", 0.4206, 0, 0], ["Ir", "1a", 0, 0, 0], ["Ir", "2d", "1/3", "2/3", 0.5], ["Al", "3g", 0.7734, 0, 0.5]], "relaxed_in": "r²SCAN", "starting_structure": "a calculated one from the Materials Project", "slab": {"atoms": 27, "thickness_A": 10.8, "surface_cell": {"a": 4.16, "b": 12.44, "gamma": 90.0}}}, "ground_state": {"method": "r²SCAN", "program": "dft", "energy_above_hull_meV_per_atom": 0, "magnetic_order": "none"}, "notes_on_the_results": {"notes": ["The remaining notes are on the crystal's structure and ground state.", "Learned potentials relaxed some other structures of this formula and put them higher, and DFT didn't calculate them, so one may still be lower."]}, "run_times": {"this_property": ["The learned potential PET-OMat, first guess at the structure, which DFT may not use (9 atoms): 7 s on 4 vCPUs (AMD EPYC).", "The learned potential PET-OMat, screening and relaxations of candidate slabs, 3 runs (at most 112 atoms): from 25 s (1 face) to 2.8 min (11 faces) on 16 vCPUs, summing to 3.7 min.", "r²SCAN relaxation in a fixed cell, 3 runs (27 atoms, cell with vacuum): from 59 s (36 k-points, 5 steps) to 83 s (27 k-points, 6 steps) on 16 vCPUs (Intel Xeon), summing to 3.7 min.", "r²SCAN single point, 3 runs (27 atoms, cell with vacuum): from 34 s (64 k-points) to 92 s (104 k-points) on 16 vCPUs (Intel Xeon), summing to 3.4 min.", "r²SCAN single point, 3 runs (9 atoms): from 41 s (1,024 k-points) to 2.2 min (1,235 k-points) on 4 vCPUs (Intel Xeon), summing to 5.0 min.", "Together these used 3.2 vCPU-hours.", "These runs were for 3 cuts of its faces together."]}}